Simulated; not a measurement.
{"formula": "Ca2Rh", "space_group": "I4/mmm", "property": "electric field gradients and quadrupole couplings", "method": {"name": "r²SCAN+rVV10", "program": "dft", "known_error": "In our tests on 74 crystals, 83 quadrupole couplings of various elements lay typically 10% from the measured ones, and within 25% four times in five, though small ones can be far off."}, "notes": ["The gradients are for atoms at rest. Vzz is the tensor's principal value of largest size. A coupling is the size of eQVzz/h, for the isotope's tabulated quadrupole moment Q (Stone, IAEA, INDC(NDS)-0833, 2021)."], "caution": "Some of these results are doubtful; see the notes after them.", "structure": {"cell": {"a": 3.441, "c": 13.415}, "sites": [["Ca", "4e", 0, 0, 0.3775], ["Rh", "2a", 0, 0, 0]], "relaxed_in": "r²SCAN+rVV10", "starting_structure": "a calculated one from the Alexandria database"}, "values": {"sites": {"Ca": {"Vzz_1e21_V_per_m2": -0.06, "asymmetry": 0.0, "Vzz_axis": "along c (towards a neighbouring Ca)", "isotope": "43Ca", "quadrupole_coupling_size_MHz": 0.062, "highest_NQR_line_MHz": 0.013}, "Rh": {"Vzz_1e21_V_per_m2": 5.37, "asymmetry": 0.0}}}, "ground_state": {"method": "r²SCAN+rVV10", "program": "dft", "energy_above_hull_meV_per_atom": 40, "magnetic_order": "none"}, "notes_on_the_results": {"notes": ["At Rh, a coarser mesh of k-points may change the gradient by up to a quarter, or by 0.04 × 10²¹ V/m² where it is small.", "The remaining notes are on the crystal's structure and ground state.", "Another structure of this formula, one from Alexandria in space group I4/mcm, lies 23 meV per atom below the crystal."]}, "run_times": {"this_property": ["r²SCAN+rVV10 single point with electric field gradients (3 atoms, 13,824 k-points): 21 s on 16 vCPUs (Intel Xeon).", "r²SCAN+rVV10 single point with electric field gradients (3 atoms, 5,400 k-points): 36 s on 4 vCPUs (Intel Xeon).", "Together these used 8.0 vCPU-minutes."]}}